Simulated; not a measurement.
{"formula": "Y5Ag3", "space_group": "P4/mmm", "property": "electric field gradients and quadrupole couplings", "method": {"name": "r²SCAN", "program": "dft", "known_error": "In our tests on 74 crystals, none a known magnet or with a U, 83 quadrupole couplings lay typically 10% from the measured ones, but small ones can be far off, and in four salts with nearly degenerate d orbitals Fe's Mössbauer splittings were mostly 1.6 to 3 times too large."}, "notes": ["The gradients are for atoms at rest. Vzz is the tensor's principal value of largest size. A site's number counts its element's sites in the structure's order.", "The gradients are those of the magnetic state, whose order, uneven filling of the orbitals or slight distortion can give a site a gradient or an asymmetry that the structure's symmetry forbids. Where it makes a site's atoms differ, the largest is given.", "The remaining notes are on the crystal's structure and ground state.", "r²SCAN can give a metal moments that are too large, or that the real one lacks, and can choose the wrong order."], "caution": "Some of these results are doubtful; see the notes after them.", "values": {"sites": {"Y1": {"Vzz_1e21_V_per_m2": -0.72, "asymmetry": 0.0}, "Y2": {"Vzz_1e21_V_per_m2": 1.45, "asymmetry": 0.0}, "Y3": {"Vzz_1e21_V_per_m2": 0.67, "asymmetry": 0.0}, "Ag1": {"Vzz_1e21_V_per_m2": -3.01, "asymmetry": 0.0, "Vzz_axis": "along c"}, "Ag2": {"Vzz_1e21_V_per_m2": -0.88, "asymmetry": 0.0, "Vzz_axis": "along c"}}}, "structure": {"cell": {"a": 3.631, "c": 15.963}, "sites": [["Y", "1a", 0, 0, 0], ["Y", "2g", 0, 0, 0.2265], ["Y", "2h", 0.5, 0.5, 0.3865], ["Ag", "1b", 0, 0, 0.5], ["Ag", "2h", 0.5, 0.5, 0.1156]], "relaxed_in": "r²SCAN", "starting_structure": "a calculated one from the Alexandria database"}, "ground_state": {"method": "r²SCAN", "program": "dft", "energy_above_hull_meV_per_atom": 20, "magnetic_order": "antiferromagnetic", "kind_of_order_is_decided_in_this_method": false}, "notes_on_the_results": {"notes": ["By Löwdin's projections, Ag1's d orbitals hold 9.74 electrons, and dxy + dx²−y² − (dxz + dyz)/2 − dz² is 0.00, with z along the axis of Vzz; Ag2's d orbitals hold 9.74 electrons, and dxy + dx²−y² − (dxz + dyz)/2 − dz² is 0.00, with z along the axis of Vzz. These counts move charge from anions to cations, so they compare only between sites with like neighbours, and to about 0.03 electron. A positive imbalance makes Vzz more positive, but uneven p orbitals, which aren't counted, often outweigh it.", "At Y1, Y2 and Y3, a coarser mesh of k-points may change the gradient by up to a quarter, or by 0.04 × 10²¹ V/m² where it is small.", "The remaining notes are on the crystal's structure and ground state.", "The magnetic order is undecided, since the lowest states are too close to rank with confidence."]}, "run_times": {"this_property": ["r²SCAN single point with electric field gradients, 2 runs (16 atoms, spin-polarised): 45 s (196 k-points) and 64 s (450 k-points) on 16 vCPUs (AMD EPYC).", "r²SCAN single point (16 atoms, 196 k-points, spin-polarised): 50 s on 16 vCPUs (AMD EPYC).", "Together these used 42 vCPU-minutes."]}}